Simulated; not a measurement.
{"formula": "Bi2Te2Se", "space_group": "P2_1/m", "property": "spin–orbit splittings at the band edges", "method": {"name": "r²SCAN with spin–orbit coupling", "program": "dft", "known_error": "In our tests on 11 semiconductors with no atom heavier than tellurium, r²SCAN's split-off energies were typically 5% under the measured ones (in Carrier and Wei, arXiv:cond-mat/0403409), while its gaps are usually too narrow, and its spin splittings have had only one test against measurement (Sakano et al., arXiv:1205.3005)."}, "notes": ["The bands, and so the gap, were made self-consistent with spin–orbit coupling, with no atom moved.", "The crystal has an inversion, which with time reversal keeps every level twofold, so no band's spins are split.", "Coordinates of k are in the reciprocal axes of the conventional cell.", "The remaining notes are on the crystal's structure and ground state.", "The ground state's two gaps alone don't show whether spin–orbit coupling has inverted the bands.", "Without spin–orbit coupling, the gap in r²SCAN+rVV10 of a compound of Pb, Bi or Po can be far wider than the real one, as it is in PbTe and Bi₂Te₃.", "With spin–orbit coupling a gap in r²SCAN+rVV10 is usually too narrow, unless the bands are inverted, so it needn't be nearer the real one than the gap without."], "caution": "Some of these results are doubtful; see the notes after them.", "structure": {"cell": {"a": 6.26, "b": 4.349, "c": 12.386, "beta": 101.61}, "sites": [["Bi", "2e", 0.1125, 0.25, 0.1495], ["Bi", "2e", 0.2796, 0.25, 0.5878], ["Te", "2e", 0.6333, 0.25, 0.2397], ["Te", "2e", 0.8106, 0.25, 0.6152], ["Se", "2e", 0.7451, 0.25, 0.9628]], "relaxed_in": "r²SCAN+rVV10", "starting_structure": "a calculated one from the Alexandria database"}, "values": {"r²SCAN_gap_without_the_coupling_eV": 0.44, "r²SCAN_gap_with_the_coupling_eV": 0.1, "valence_top_at": "near k = (0.27, 0.08, −0.52)", "conduction_bottom_at": "near k = (0.39, 0, 0.16)", "valence_spin_splitting_meV": 0, "valence_spin_splitting_coefficient_α_eV_Å": 0, "conduction_spin_splitting_meV": 0, "conduction_spin_splitting_coefficient_α_eV_Å": 0}, "measured": ["Measured on Bi2Te2Se (R-3m): band gap 0.3 eV (n-type).", "Measured on Bi2Te2Se (kawazulite, rhombohedral tetradymite-type, R-3m): band gap 0.28 eV (295 K, infrared transmission)."], "ground_state": {"method": "r²SCAN+rVV10", "program": "dft", "energy_above_hull_meV_per_atom": 95, "magnetic_order": "none"}, "notes_on_the_results": {"notes": ["In so narrow a gap the coupling may have inverted the bands, which this calculation doesn't check.", "Without the coupling, neither edge is a threefold level that lies clear of the other bands, so no split-off energy is given.", "The remaining notes are on the crystal's structure and ground state.", "Started from a learned potential's guess instead, DFT relaxes the crystal into another form, with space group P2_1/m and 34.88 Å³ per atom, which is 52 meV per atom lower.", "The crystal lies 95 meV per atom above another structure of this formula, one from the Materials Project in space group R-3m."]}, "run_times": {"this_property": ["r²SCAN single point, 2 runs (10 atoms): 8 s (36 k-points) and 16 s (120 k-points) on 4 vCPUs (AMD EPYC).", "r²SCAN single point with band energies, 3 runs (10 atoms, 72 k-points): from 10 s (bands at 88 k-points) to 17 s (bands at 128 k-points) on 16 vCPUs (AMD EPYC), summing to 41 s.", "r²SCAN single point with band energies, 2 runs (10 atoms, 72 k-points): 16 s (bands at 17 k-points) and 19 s (bands at 34 k-points) on 4 vCPUs (AMD EPYC).", "r²SCAN+SOC single point with band energies (10 atoms, 50 k-points, with a search for the band edges over many further k-points): 20 s on 16 vCPUs (AMD EPYC).", "Together these used 20 vCPU-minutes."]}}